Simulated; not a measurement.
{"formula": "Cu2MnCl4", "space_group": "Cmmm", "property": "magnetic ground state among collinear orders", "method": {"name": "r²SCAN+U (U = 1.7 eV on Mn)", "program": "dft", "known_error": "On oxides and halides with a U in our tests, it told rightly whether a magnet has a net moment or is an antiferromagnet in 158 of 184, missed measured ordered moments by 0.3 μB on average, and gave an order to 10 of 11 that really have none. Its competing phases and elements may have used any of our builds. Put on one zero, their energies agreed within 0.13 meV per atom in nine of ten, but about one magnetic run in fifty ended in another state."}, "notes": ["The moments are spins alone, and a site's is that within a sphere whose radius is about 0.4 of its atom's shortest bond.", "A label such as Cl1 counts that element's sites, in the structure's order.", "r²SCAN binds monovalent Cu in halides too weakly against divalent Cu and the metal, by 0.3 to 0.5 eV for each Cu atom in our tests against measurement. So it makes the real CuCl, CuBr and CuI unstable, and halides with less Cu too stable.", "In our tests on five chlorides and bromides, the gap in r²SCAN with a U was up to 1.5 eV too narrow."], "caution": "Some of these results are doubtful; see the notes after them.", "values": {"magnetic_order": "antiferromagnetic", "kind_of_order_is_decided_in_this_method": true, "net_moment_μB_per_formula_unit": 0.0, "site_moments_μB": {"Mn": [4.45, -4.45], "Cl1": [0.04, -0.04]}, "list_of_orders": [{"order": "the ground state's order (spins opposed in none of the Mn–Mn pairs at 3.87 Å and all at 6.31 Å)", "energy_meV_per_magnetic_atom": -1.8}, {"order": "spins opposed in none of the Mn–Mn pairs at 3.87 Å and half at 6.31 Å", "energy_meV_per_magnetic_atom": -1.5}, {"order": "spins opposed in all of the Mn–Mn pairs at 3.87 Å and none at 6.31 Å", "energy_meV_per_magnetic_atom": -0.3}, {"order": "parallel spins", "energy_meV_per_magnetic_atom": 0}]}, "structure": {"cell": {"a": 7.096, "b": 10.43, "c": 3.873}, "sites": [["Cu", "4i", 0, 0.1531, 0], ["Mn", "2c", 0.5, 0, 0.5], ["Cl", "4g", 0.2532, 0, 0], ["Cl", "4j", 0, 0.2628, 0.5]], "relaxed_in": "r²SCAN+U (U = 1.7 eV on Mn)", "starting_structure": "a calculated one from the Materials Project"}, "ground_state": {"method": "r²SCAN+U", "program": "dft", "energy_above_hull_meV_per_atom": 51}, "notes_on_the_results": {"notes": ["By their coarse meshes of k-points, the list's energies can be several meV off.", "The crystal's relaxation moved far from the starting structure.", "The crystal's relaxation began in space group Amm2 with 7 atoms in the primitive cell, and ended within 0.03 Å of the higher symmetry of space group Cmmm.", "Spins are parallel out to 3.87 Å, and opposed in all of the Mn–Mn pairs at 6.31 Å and in none at 7.10 Å. The spins form alternating (010) layers, 5.2 Å apart.", "This is the lowest state found from six collinear starts. The list's distances and energies, per Mn, are from rougher runs with fewer k-points, on the structure relaxed from parallel spins. With the two compared states relaxed and with the full k-points, this state lies 1.9 meV per Mn below parallel spins. The list leaves out further states, from +0.3 up."]}}